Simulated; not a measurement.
{"formula": "KClO4", "space_group": "Pnma", "property": "the electronic and static permittivities, Born charges and optical vibrations at Γ", "method": {"name": "the dielectric response, starting from the crystal as relaxed in PBE+D3", "program": "our DFT code", "run_in": "PBE+D3", "as_run": ["Our DFT code calculated the response to a field and the vibrations at Γ by perturbation theory in PBE+D3, for the relaxed crystal."], "by_quantity": ["birefringence: PBE+D3, of the electrons alone, at long wavelengths; in size", "refractive index: PBE+D3, of the electrons alone, at long wavelengths"], "in_general": "Perturbation theory gives the electronic permittivity and, except in most magnets, the Born charges. Where it can't take the ground state's functional, another stands in. Harmonic vibrations give the ions' part. Against measurements, r²SCAN's electronic permittivity was typically 5% off (HSE06's 2%), at worst 31% high or 66% low, and the top frequency 3%. Across 120 crystals, r²SCAN's static permittivity was typically 4% off below 20, and 21% above. Our DFT code gives the electrons' response and force constants. A repeat uses VASP. Our own scripts take slopes where runs give only forces or Berry phases, impose symmetry and sum rules, find the modes, and apply Gonze and Lee's formulas."}, "notes": ["Our DFT code calculated the response to a field and the vibrations at Γ by perturbation theory in PBE+D3, for the relaxed crystal."], "structure": {"cell": {"a": 8.866, "b": 5.698, "c": 7.296}, "sites": [["K", "4c", 0.1801, 0.25, 0.1614], ["Cl", "4c", 0.0693, 0.25, 0.6881], ["O", "4c", 0.1941, 0.25, 0.5569], ["O", "4c", 0.4251, 0.25, 0.9069], ["O", "8d", 0.0807, 0.0406, 0.8052]], "relaxed_in": "PBE+D3", "starting_structure": "a measured one from the Crystallography Open Database"}, "values": {"electronic_permittivity": 2.24, "static_permittivity": 6.2, "refractive_index": 1.498, "birefringence": 0.004, "lowest_optical_vibration_at_Γ_in_cm⁻¹": 49, "highest_vibration_at_Γ_without_the_longitudinal_shift_in_cm⁻¹": 1148, "highest_vibration_at_Γ_with_the_longitudinal_shift_in_cm⁻¹": 1156}, "notes_on_the_results": {"notes": ["Electronic permittivity ε∞, with the ions held: 2.24 along a, 2.25 along b and 2.24 along c, with a mean of 2.24. Well below the gap and above the vibrations, the mean gives a refractive index of 1.498, and the birefringence is 0.004.", "Born charges in e, as means over directions: K +1.26, Cl +3.15, O1 −1.08 (principal values −1.79, −0.74 and −0.72), O2 −1.06 (principal values −1.85, −0.68 and −0.64), O3 −1.13 (principal values −1.90, −0.77 and −0.73).", "Static permittivity, with the ions free and the cell held: 5.38 along a, 7.62 along b and 5.54 along c, with a mean of 6.18. Of the 3.94 that the ions add to the mean, 1.14 comes from the vibration at 57 cm⁻¹ (kinetic energy 72% O and 25% K), 0.47 from that at 138 cm⁻¹ (58% K and 34% O) and 0.42 from that at 84 cm⁻¹ (68% O, 22% K and 10% Cl). The polar vibrations' mean frequency, weighted by what each adds and taken over inverse squares, is 79 cm⁻¹.", "Optical vibrations at Γ, without the longitudinal shift, run from 49 to 1148 cm⁻¹, and number 69. The lowest one's kinetic energy is 71% O and 22% Cl, and the highest one's 55% O and 45% Cl. With the field that a long polar wave brings, the highest frequency in any direction is 1156 cm⁻¹."]}, "run_times": {"this_calculation": ["Our DFT code, PBE+D3 DFPT Γ-point phonons, permittivity and Born charges with their ground state (24 atoms, 24 k-points): 94 s on 16 vCPUs (AMD EPYC)."]}}